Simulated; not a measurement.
{"formula": "BaNiF6", "space_group": "R-3m", "property": "relaxed structure and formation energy", "method": {"name": "r²SCAN+U (U = 2.4 eV on Ni)", "program": "dft", "known_error": "On oxides and halides with a U in our tests, it missed measured formation enthalpies by 0.03 eV per atom and volumes by 1% on average. Its competing phases and elements may have used any of our builds. Put on one zero, their energies agreed within 0.13 meV per atom in nine of ten, but about one magnetic run in fifty ended in another state."}, "notes": ["A learned potential took the relaxation's first steps, and DFT finished it. No distortion of lower symmetry was looked for, except any that an order of spins or orbitals brings, so the crystal may be unstable against one.", "The hull is built from a list of measured and predicted phases of these elements, in the same method. Most of those were relaxed by a learned potential and then loosely by DFT, which in a few left the potential's cell as it was.", "The energies of the metals with a U, and of O₂, F₂ and Cl₂, each have a shift that is fitted to measured formation enthalpies.", "In our tests on fluorides of Cr and Co, the method favoured the metal's higher valence by about 0.2 eV per metal atom, which bears on the energy above the hull.", "The formation energy is relative to bcc Ba, Ni's fitted energy and F₂'s fitted energy.", "In a compound of low-spin Fe, Co or Ni without moments, the gap in r²SCAN+U can be too wide as well as too narrow."], "caution": "Some of these results are doubtful; see the notes after them.", "values": {"formation_energy_eV_per_atom": -2.687, "energy_above_hull_meV_per_atom": 0, "band_gap_eV": 2.4, "gap_is_direct": true, "least_direct_gap_eV": 2.4, "density_g_per_cm3": 4.78, "volume_Å3_per_atom": 13.47, "magnetic_order": "none", "dimensions_of_bonding": 3, "is_polar": false, "nearest_neighbours_Å": {"Ni–F": 1.78, "Ba–F": 2.8}, "neighbours": {"Ba": "12 F (6 at 2.80 and 6 at 2.81 Å)", "Ni": "6 F at 1.78 Å [NiF₆ octahedron]", "F": "1 Ni at 1.78 Å and 2 Ba at 2.80 and 2.81 Å"}, "shortest_distances_of_other_pairs_Å": {"Ba–Ni": 3.48}, "lowest_mixture_of_other_formulas": [{"formula": "BaNiF5", "space_group": "P2_12_12_1", "share_of_atoms": 0.875, "formation_energy_eV_per_atom": -2.958, "structure_is_by_analogy": true}, {"formula": "F2", "share_of_atoms": 0.125}], "energy_above_that_mixture_meV_per_atom": -99}, "structure": {"cell": {"a": 7.32, "c": 6.966}, "sites": [["Ba", "3a", 0, 0, 0], ["Ni", "3b", 0, 0, 0.5], ["F", "18h", 0.1126, 0.8874, 0.6518]], "relaxed_in": "r²SCAN+U (U = 2.4 eV on Ni)", "before_relaxation": {"source": "a calculated one from the Materials Project", "space_group": "R-3m", "cell": {"a": 7.315, "c": 6.975}, "sites": [["Ba", "3a", 0, 0, 0], ["Ni", "3b", 0, 0, 0.5], ["F", "18h", 0.1129, 0.8871, 0.6522]]}}, "notes_on_the_results": {"notes": ["Through its 12 F, Ba shares faces with 2 Ni, edges with 6 Ba, and corners with 6 Ni. Through its 6 F, Ni shares faces with 2 Ba, and corners with 6 Ba.", "Learned potentials relaxed some other structures of this formula and put them higher, and DFT didn't calculate them, so one may still be lower. The nearest is in space group R-3, and is estimated to lie about 25 meV per atom higher.", "The relaxed crystal is itself among the listed phases, one from the Materials Project, and the Materials Project or the COD lists a sample in its space group.", "No lower state came from starting with parallel spins.", "Occupations of the d shells' natural orbitals, out of 1 for each spin, with U = 2.4 eV on Ni: Ni, 1.00 × 3, 0.46 × 2 in both spins.", "A run that starts from free atoms' orbitals, with high parallel spins, ends instead in another insulating state with moments of 2.4 μB. That lies 253 meV per atom above the lowest state that a search of the orbitals finds, with both on a starting guess that a learned potential had relaxed and DFT hadn't.", "The band gap is direct, at Γ."]}, "run_times": {"relaxation_and_ground_state": ["r²SCAN+U single point, 12 runs (8 atoms): from 6 s to 20 s (both of those: 100 k-points, spin-polarised) on 4 vCPUs (AMD EPYC), summing to 2.8 min.", "r²SCAN+U search for the lowest filling of the orbitals, 2 runs (8 atoms, 3×3×3 k-mesh, spin-polarised, light settings): 16 to 88 s each on 4 vCPUs (AMD EPYC).", "r²SCAN+U relaxation (8 atoms, 100 k-points, 6 steps): 11 s on 4 vCPUs (AMD EPYC).", "r²SCAN+U single point with band energies, 2 runs (8 atoms, 325 k-points): 9 s (bands at 3 k-points) and 16 s (bands at 82 k-points) on 4 vCPUs (AMD EPYC).", "Together these used 21 vCPU-minutes."]}}